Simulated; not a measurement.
{"what": "The passage of one He atom from the gas through monolayer h-BN with a triangular nine-atom hole (six B and three N) whose 9 rim atoms each carry one H.", "series": ["Gases through monolayer h-BN with a triangular nine-atom hole (six B and three N) whose 9 rim atoms each carry one H (the gas changes)", "He through openings in monolayer h-BN (the opening changes)"], "method": "Plane-wave PAW DFT in VASP 6.6.1, with Gaussian smearing of 0.01 eV, and a correction of the energy for the cell's dipole. Structures, and every value that names no other method, are from r²SCAN+rVV10 on Γ alone, at its own lattice constant. Structures, paths and vibrations are on quicker settings (450 eV, coarser grids and softer datasets), and the values under energies are single points at 500 eV. At each minimum and top the next lower total moment was tried too. So was the next higher, if the free guest and the empty sheet have that much, if moments were opposed, or if the gap for turning a spin was under 1.2 eV. Where a low-lying state had two or more unpaired electrons on separate atoms, one start with those opposed was tried as well. The values of HSE06+D3(BJ), rev-vdW-DF2, RPBE+D3(0) are single points at those structures, from r²SCAN+rVV10's lowest spin state and any of another total within 0.4 eV, and not their own minima or saddles. HSE06's coarse exchange grid moves a helium atom's energy with its place, so each of its values counts from the lone atom at that same place. D3 is added by the library dftd3, with no three-body term. The periodic cell is neutral, with one guest, and the sheet free-standing, with no substrate or field. Spin is collinear, with no spin–orbit coupling. Energies are static, with no zero-point or thermal terms, except where they say so.", "search": "The learned potential PET-MAD-S 1.6 proposed the structures. It relaxed the gas from 36 random places and turns within the sheet, each at a fixed height and within 3.1 Å of the defect's middle, and from ten above it. From 1 of the lowest of those in which the gas and the sheet stayed whole, it pulled the gas out to both sides, which gave 1 whole way through. r²SCAN+rVV10 followed the lowest from end to end, by our own optimiser: each image was relaxed across the path, with a spring to its proposed place, and the saddles of any highest humps were then converged with no spring. A saddle's order was tested only in the gas's own vibrations. Minima were relaxed in r²SCAN+rVV10 with every atom free and the cell fixed. No way was tried on which the gas comes out in pieces or changes atoms with the sheet, and reactions weren't searched for, so a lower route or minimum may exist.", "lab_check": "This kind missed four of its five marks against measurements, in r²SCAN+rVV10, one of them only for want of two rates. The barriers out of bilayer silica's cage for Ar, Kr and Xe are 1% under, 11% over and 22% over those that we infer from release temperatures on Ru (Zhong et al., Adv. Funct. Mater. 29, 1806583), so their rise from Ar to Xe is 57% too steep. Ten wells on graphene are 19% deeper in all than values scaled from graphite's, and neon's twice as deep. Three wells' heights are within 4%. Of twelve measured limits on rates through perfect sheets, ten are met, and for two we have no rate. We found no measured barrier for a known vacancy, boundary or hole, so those are unchecked.", "known_errors": "The search can miss a lower path or minimum. Eight random cases were searched again, harder and from another seed: seven gave the same within 2 meV, and one a top 16% higher. In cells 1.8 times as large, three cases on graphene and h-BN had tops and wells within 7%. The other functionals are at the main one's lattice constant, so part of their spread is strain. In graphene and h-BN, RPBE gains about 0.8 eV for each Å by which the sheet's bonds lengthen in all, which can be most of a low barrier, and rev-vdW-DF2 a third of that. On the chalcogenides that turns the relaxations' noise into up to 0.01 eV, or all of helium's well. ", "definitions": "Energies count from the free, relaxed gas and the empty sheet, unless they say otherwise. The path runs from above the sheet to below it. A height is that of the gas's centre of mass over the sheet's middle plane, as that lies about the opening. A well is a minimum in which the gas is whole, and none of its atoms lies within 1.2 times their covalent radii's sum of one of the sheet's. A minimum that fails that test counts as bonded, but for a noble gas's. The energy that is simply called the well's is that of the lowest before the path's first hump, or where the faces are alike, of any deeper one after its last, whose mirror image would come first. One within the opening is any between the first and last humps, and can lie outside the sheet. The contacts are the shortest, and the tightest for the atoms' covalent radii, and needn't be whole shells. An element's widening is the mean move, away from the gas and within the sheet's plane, of its atom that is nearest to the gas and any up to 0.3 Å further.", "empty_sheet": {"cell": "B42N45H9", "lattice_constant_A": 2.498, "faces_are_alike": true, "widest_straight_channel_radius_to_the_nuclei_A": 2.01, "buckling_A": 2.07, "cell_moment_muB": 0, "gap_between_the_cells_levels_at_Γ_eV": {"r²SCAN+rVV10": 4.73, "HSE06+D3(BJ)": 5.16}, "about": "This is the lowest form that was found from starts near the plain cut. One whose atoms have hopped to other sites could be lower.", "largest_move_as_the_opening_relaxed_A": 2.0}, "free_gas": {"moment_muB": 0}, "energies": {"top_over_the_free_gas_eV": {"r²SCAN+rVV10": 0.019, "HSE06+D3(BJ)": 0.004, "rev-vdW-DF2": -0.001, "RPBE+D3(0)": -0.04}, "well_over_the_free_gas_eV": {"r²SCAN+rVV10": -0.014, "HSE06+D3(BJ)": -0.023, "rev-vdW-DF2": -0.021, "RPBE+D3(0)": -0.033}, "top_over_the_well_eV": {"r²SCAN+rVV10": 0.033, "HSE06+D3(BJ)": 0.027, "rev-vdW-DF2": 0.02, "RPBE+D3(0)": -0.008}}, "agreement": {"top_over_the_free_gas": "The 4 functionals span 0.059 eV (311% of r²SCAN+rVV10's value), and differ in sign.", "well_over_the_free_gas": "The 4 functionals span 0.019 eV (136% of r²SCAN+rVV10's value), and agree on the sign."}, "the_gas's_vibrations_per_cm": {"about": "Harmonic, with the sheet held still, and negative where imaginary. Those under about 100 are within the noise.", "at_the_top": [95, 135], "along_the_path": -118}, "what_zero_point_energy_would_add_to_the_top_eV": 0.014, "rates": {"about": "Passages a second through one opening, from the gas at 1 bar, by harmonic transition-state theory with no tunnelling: the prefactor times exp(−top/kT). The prefactor has the ideal gas's free energy, and its vibrations and zero-point energy, free and at the top, with the sheet held still and soft or imaginary modes taken as at least 50 cm⁻¹. It counts one saddle, however many alike there are, and assumes that the opening is empty, so it's rough, by a factor of ten or more. A method whose rate would exceed that at which the gas arrives at the channel is left out.", "at_25_C": {"the_gas's_entropy_J_per_mol_K": 126, "log10_of_arrivals_per_s": 9.0, "log10_of_the_prefactor_per_s": 7.8, "log10_of_the_rate_per_s": {"r²SCAN+rVV10": 7.5, "HSE06+D3(BJ)": 7.7, "rev-vdW-DF2": 7.8, "RPBE+D3(0)": 8.5}, "spread_in_decades": 1.0}, "at_400_C": {"the_gas's_entropy_J_per_mol_K": 143, "log10_of_arrivals_per_s": 8.8, "log10_of_the_prefactor_per_s": 8.0, "log10_of_the_rate_per_s": {"r²SCAN+rVV10": 7.8, "HSE06+D3(BJ)": 8.0, "rev-vdW-DF2": 8.0, "RPBE+D3(0)": 8.3}, "spread_in_decades": 0.4}}, "well_before_the_top": {"height_A": 1.89, "from_the_axis_A": 1.55, "closest_contacts_A": ["He to H 2.65", "He to H 3.00"], "bader_charge_e": 0.0, "largest_move_of_a_sheet_atom_A": 0.01, "cell_moment_muB": 0, "gap_between_the_cells_levels_at_Γ_eV": {"r²SCAN+rVV10": 4.83, "HSE06+D3(BJ)": 5.25}}, "top_of_the_path": {"height_A": 0.0, "from_the_axis_A": 0.41, "closest_contacts_A": ["He to H 2.33", "He to H 2.34", "He to H 2.34", "He to N 3.06", "He to N 3.07"], "bader_charge_e": -0.01, "widening_A": {"H": 0.02, "N": 0.01}, "largest_move_of_a_sheet_atom_A": 0.08, "cell_moment_muB": 0, "gap_between_the_cells_levels_at_Γ_eV": {"r²SCAN+rVV10": 5.05, "HSE06+D3(BJ)": 5.5}, "energy_of_deforming_the_sheet_alone_eV": 0.01}, "path": {"about": "In r²SCAN+rVV10 on the quicker settings, with the smearing's entropy. Here energies count from the first image, in which the gas is already near the sheet, at about +0.00 eV from the free gas. The images include the saddles that were climbed. The others are only roughly relaxed, on springs, and can lie a few per cent over those. Of two humps that mirror each other only one was climbed.", "images_height_A": [4.37, 3.84, 3.31, 2.78, 2.25, 1.72, 1.2, 0.74, 0.0, -0.72, -1.19, -1.72, -2.25, -2.78, -3.31, -3.84, -4.37], "images_eV": [0.0, 0.0, 0.0, -0.01, -0.01, -0.01, -0.01, 0.01, 0.02, 0.01, 0.0, -0.01, -0.01, -0.01, 0.0, 0.0, 0.0], "saddles": [{"height_A": 0.0, "eV": 0.02}]}, "structures": {"about": "Cartesian positions in Å, from r²SCAN+rVV10, of the guest and then of 30 of the sheet's atoms about its way.", "cell": [[14.99, 8.654, 0.0], [-14.99, 8.654, 0.0], [0.0, 0.0, 14.0]], "empty": ["B 3.84 -0.76 -0.88", "N 5.05 -1.46 -0.52", "N 3.90 0.67 -1.01", "N -2.50 2.95 -0.01", "B -1.25 3.63 0.02", "N 0.00 2.94 0.02", "B 1.25 3.63 0.01", "N 2.50 2.95 0.03", "N -3.78 -3.62 0.42", "B -1.25 -5.03 0.27", "B -2.56 -2.91 0.72", "N -1.32 -3.64 0.64", "B 1.25 -5.03 -0.27", "N 1.32 -3.64 -0.65", "B 2.55 -2.91 -0.72", "N 3.78 -3.62 -0.43", "N 2.63 -1.51 -1.04", "N -5.05 -1.46 0.51", "B -3.84 -0.76 0.88", "N -2.63 -1.51 1.04", "N -3.91 0.66 1.02", "H -0.46 -3.17 0.88", "H -1.78 -1.03 1.28", "H -3.10 1.16 1.38", "H -2.51 1.96 -0.18", "H 0.00 1.93 0.02", "H 2.51 1.96 0.20", "H 3.10 1.16 -1.37", "H 1.78 -1.02 -1.28", "H 0.46 -3.17 -0.88"], "well_before_the_top": ["He 1.54 0.16 1.89", "B 3.84 -0.76 -0.88", "N 5.05 -1.46 -0.52", "N 3.90 0.67 -1.01", "N -2.50 2.95 -0.01", "B -1.25 3.63 0.02", "N 0.00 2.94 0.02", "B 1.25 3.63 0.01", "N 2.50 2.95 0.03", "N -3.78 -3.62 0.42", "B -1.25 -5.03 0.27", "B -2.56 -2.91 0.72", "N -1.32 -3.64 0.65", "B 1.25 -5.03 -0.27", "N 1.32 -3.64 -0.65", "B 2.55 -2.91 -0.72", "N 3.78 -3.62 -0.43", "N 2.63 -1.51 -1.03", "N -5.05 -1.46 0.51", "B -3.84 -0.76 0.88", "N -2.63 -1.52 1.04", "N -3.91 0.66 1.02", "H -0.46 -3.17 0.88", "H -1.78 -1.03 1.28", "H -3.10 1.16 1.38", "H -2.51 1.96 -0.18", "H 0.00 1.93 0.02", "H 2.51 1.96 0.20", "H 3.10 1.16 -1.36", "H 1.78 -1.02 -1.27", "H 0.46 -3.17 -0.87"], "top_of_the_path": ["He 0.00 -0.41 0.00", "B 3.85 -0.77 -0.91", "N 5.05 -1.47 -0.53", "N 3.91 0.66 -1.05", "N -2.50 2.95 0.02", "B -1.25 3.64 0.02", "N 0.00 2.94 0.00", "B 1.25 3.64 -0.03", "N 2.50 2.95 -0.03", "N -3.79 -3.62 0.44", "B -1.25 -5.03 0.28", "B -2.56 -2.92 0.75", "N -1.33 -3.64 0.66", "B 1.25 -5.03 -0.27", "N 1.33 -3.64 -0.65", "B 2.56 -2.91 -0.74", "N 3.79 -3.62 -0.43", "N 2.64 -1.52 -1.08", "N -5.05 -1.47 0.53", "B -3.85 -0.77 0.92", "N -2.64 -1.52 1.09", "N -3.91 0.66 1.05", "H -0.46 -3.17 0.89", "H -1.80 -1.04 1.36", "H -3.11 1.15 1.42", "H -2.51 1.95 -0.14", "H 0.00 1.93 0.00", "H 2.51 1.96 0.14", "H 3.11 1.15 -1.42", "H 1.80 -1.04 -1.35", "H 0.46 -3.17 -0.88"]}, "run_times": ["r²SCAN+rVV10 relaxations of the perfect sheet's unit in VASP, at eight lattice constants (2 atoms): 412 s on 8 vCPUs (AMD EPYC).", "starting structures, relaxed by the learned potential PET-MAD-S 1.6, 2 runs (96 atoms): 79 to 372 s each on 4 vCPUs (AMD EPYC, Intel Xeon).", "r²SCAN+rVV10 relaxation in VASP, with any trials of other spin states, 9 runs (96 to 97 atoms): 471 to 5,941 s each on 16 vCPUs (AMD EPYC).", "a search for resting places and paths, by the learned potential PET-MAD-S 1.6 (97 atoms): 196 s on 8 vCPUs (Intel Xeon).", "r²SCAN+rVV10 relaxation of one image across its path, in VASP, 18 runs (97 atoms): 216 to 530 s each on 16 vCPUs (AMD EPYC, Intel Xeon).", "r²SCAN+rVV10 search for a saddle in VASP, with the guest's vibrations and any trials of other spin states there (97 atoms): 862 s on 16 vCPUs (AMD EPYC).", "single points in VASP, with any trials of other spin states, by r²SCAN+rVV10, rev-vdW-DF2, RPBE+D3(0), 3 runs (96 to 97 atoms): 693 to 1,075 s each on 16 vCPUs (AMD EPYC, Intel Xeon).", "single points in VASP, with any trials of other spin states, by r²SCAN+rVV10, HSE06+D3(BJ), 3 runs (96 to 97 atoms): 420 to 663 s each on 32 vCPUs (AMD EPYC, Intel Xeon).", "single points in VASP, with any trials of other spin states, by r²SCAN+rVV10, HSE06+D3(BJ), 3 runs (1 atoms): 107 to 110 s each on 8 vCPUs (AMD EPYC).", "single points in VASP, with any trials of other spin states, by r²SCAN+rVV10 (96 atoms): 324 s on 16 vCPUs (AMD EPYC).", "single points in VASP, with any trials of other spin states, by r²SCAN+rVV10, rev-vdW-DF2, RPBE+D3(0) (1 atoms): 196 s on 8 vCPUs (AMD EPYC).", "single points in VASP, with any trials of other spin states, by r²SCAN+rVV10 (1 atoms): 49 s on 8 vCPUs (AMD EPYC)."]}